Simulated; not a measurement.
{"material": "amorphous Ge₁₄As₈Se₇₈", "family": "selector and phase-change alloys", "design": {"base": "Se", "second": "Ge", "second_percent": 14, "third": "As", "third_percent": 8, "fourth": null, "fourth_percent": 0}, "nominal_atomic_percent": {"As": 8.0, "Ge": 14.0, "Se": 78.0}, "method": "One cell of this glass, which learned potentials quenched from the melt and DFT then relaxed. One cell's values scatter about the glass's. The melts were cooled under a load, which was chosen to bring six trial glasses near their measured densities. So fast a quench leaves more disorder than a real glass has, and the composition may really crystallise or unmix. VASP then calculated the cells in r²SCAN+rVV10 at one k-point, without spin. A cell counts as relaxed if no force is over 0.15 eV/Å. A learned potential proposes how the ions follow a strain or a field, and directions in which it slides are pinned. That can leave one cell's modulus a fifth too high. The moduli are Voigt's averages, an upper bound. Neighbours are counted within 0.4 Å of the sum of their covalent radii but not across four-membered rings, and their means are over the atoms. The mean bond length averages each kind of bond's median. The formation energy is from the elements' crystals and molecules, whose runs had their own cutoff and k-meshes, with no correction. The electrons' responses are plain r²SCAN's. The spectrum is of independent electrons on a finer mesh, with the empty bands raised by HSE06's shift. Tauc's line is fitted where α is 100,000 to 400,000 per cm. The index is at 1550 nm, from that spectrum alone. The index leaves out the defects' absorption, below the Tauc gap or under 0.25 eV in r²SCAN. A nearly gapless cell's index can be a fifth from the others'.", "check_against_measurements": {"summary": "Against measurements on chalcogenide films and glasses, this method's mean error, and its root-mean-square error in a change, were: density 3% low and 4% (32 cases, and 1 with no value); Young's modulus 14% low and 20% (32 cases); index 7% high and 11% (18 cases); dielectric constant κ 4% high and 24% (8 cases, and 2 with no value); Tauc gap 22% low and 29% (27 cases). Over amorphous materials of all sorts, they were 1% high and 2% for 50 bond lengths, and 1% high and 13% for 53 coordination numbers. Between like materials the Tauc gap did no better than predicting no change. There were too few cases to judge dielectric constant κ. No formation energy or thermal conductivity was compared.", "properties": {"density": {"bar": "met", "least_change_taken_as_resolved": "10%"}, "Young's modulus": {"bar": "missed, with an error in a change of 20%, against a bar of 13% and 44% for predicting no change", "least_change_taken_as_resolved": "22%"}, "refractive index": {"bar": "missed, with an error in a change of 11%, against a bar of 3.5% and 22% for predicting no change", "least_change_taken_as_resolved": "13%"}, "mean bond length": {"bar": "missed, with an error in a change of 2.7% among films, against a bar of 2% and 22% for predicting no change", "least_change_taken_as_resolved": "4%"}, "mean coordination number": {"bar": "missed, with an error in a change of 13% (15% among films), against a bar of 10% and 69% for predicting no change", "least_change_taken_as_resolved": "17%"}}, "failed": {"Tauc gap, between like materials": "an error in a change of 29%, against a bar of 9% and 24% for predicting no change"}}, "atoms_in_the_cell": {"As": 8, "Ge": 14, "Se": 78}, "density_g_per_cm3": 4.298, "youngs_modulus_gpa": 16.695, "mean_coordination": 2.4, "mean_bond_length_angstrom": 2.389, "formation_energy_ev_per_atom": -0.057, "static_dielectric_constant": 10.18, "refractive_index": 2.711, "tauc_gap_ev": 1.441, "bulk_modulus_gpa": 12.47, "shear_modulus_gpa": 6.538, "electronic_dielectric_constant": 7.279, "hse06_gap_between_levels_at_gamma_ev": 1.786, "failures": [], "structure_from_the_learned_potential": {"cubic_cell_side_angstrom": 14.365, "positions_angstrom": {"As": [[2.963, 9.445, 6.27], [8.385, 6.958, 0.681], [7.92, 6.374, 6.522], [0.104, 12.426, 2.839], [3.742, 13.108, 12.229], [1.99, 4.03, 12.774], [9.463, 4.363, 10.106], [1.783, 10.973, 0.11]], "Ge": [[0.264, 7.887, 7.608], [12.411, 9.596, 2.391], [12.342, 12.75, 0.42], [0.448, 1.195, 8.479], [6.474, 11.648, 10.179], [11.552, 9.021, 8.917], [1.551, 7.279, 14.113], [5.596, 5.018, 9.817], [3.325, 3.316, 8.788], [9.163, 1.644, 1.585], [8.314, 4.414, 13.466], [5.311, 9.604, 3.586], [7.29, 0.064, 4.271], [12.205, 14.022, 8.25]], "Se": [[13.999, 10.378, 3.963], [14.235, 6.919, 5.481], [10.176, 5.874, 13.781], [13.134, 1.34, 6.812], [10.136, 11.029, 11.493], [6.19, 1.301, 6.003], [9.907, 5.081, 6.921], [7.439, 10.625, 8.238], [0.853, 7.802, 1.971], [4.143, 1.675, 4.826], [5.911, 0.031, 2.303], [11.36, 4.253, 2.051], [5.848, 14.352, 12.239], [12.2, 10.042, 6.838], [1.425, 2.802, 4.361], [5.41, 5.798, 3.785], [12.603, 10.396, 0.164], [3.167, 5.513, 14.257], [7.836, 12.2, 4.831], [2.568, 7.847, 8.149], [5.335, 9.026, 5.901], [3.297, 12.804, 3.757], [4.86, 4.635, 7.559], [8.963, 3.245, 8.05], [4.675, 3.029, 10.754], [5.521, 7.615, 2.227], [14.279, 13.394, 9.282], [4.348, 6.755, 10.853], [6.667, 6.154, 13.573], [12.194, 3.223, 3.993], [0.102, 2.868, 10.153], [14.164, 6.548, 12.686], [14.124, 4.422, 13.68], [12.227, 13.345, 2.715], [10.75, 12.633, 6.967], [2.793, 9.122, 13.289], [1.894, 4.905, 3.331], [10.6, 13.865, 13.611], [9.442, 7.926, 3.53], [12.92, 7.299, 1.999], [2.567, 2.018, 13.956], [5.477, 8.395, 9.518], [3.178, 11.509, 7.553], [1.249, 13.208, 4.834], [6.197, 9.881, 0.256], [5.542, 13.61, 9.157], [9.309, 0.177, 7.072], [8.441, 9.392, 14.309], [11.029, 0.472, 10.161], [2.739, 1.208, 7.844], [8.703, 13.853, 0.644], [2.144, 6.208, 5.219], [12.215, 10.15, 10.907], [14.027, 2.079, 3.052], [4.632, 10.247, 10.718], [10.218, 10.087, 3.117], [7.742, 6.023, 10.047], [1.286, 4.537, 9.008], [0.03, 10.253, 7.641], [8.478, 2.834, 11.726], [9.256, 1.416, 3.943], [3.141, 10.482, 3.097], [8.738, 9.18, 11.842], [7.564, 3.33, 1.074], [5.449, 12.193, 7.218], [14.168, 13.732, 13.555], [7.339, 12.532, 12.225], [6.959, 11.161, 2.776], [11.224, 2.353, 0.653], [9.256, 8.3, 5.92], [7.621, 5.273, 4.391], [5.091, 2.211, 2.756], [12.904, 7.034, 9.019], [0.7, 11.843, 12.494], [8.808, 0.103, 9.369], [2.443, 0.756, 11.934], [3.675, 12.519, 0.163], [9.224, 8.665, 8.909]]}}, "structure_relaxed_by_dft": {"cubic_cell_side_angstrom": 14.429, "positions_angstrom": {"As": [[3.033, 9.6, 6.277], [8.624, 7.35, 0.539], [7.918, 6.385, 6.553], [0.065, 12.478, 2.808], [3.551, 12.923, 12.359], [2.03, 3.954, 12.924], [9.353, 4.524, 10.321], [1.69, 10.89, 0.132]], "Ge": [[0.208, 7.959, 7.384], [12.386, 9.538, 2.163], [12.302, 12.821, 0.39], [0.502, 1.213, 8.635], [6.572, 11.875, 10.312], [11.645, 9.13, 8.635], [1.604, 7.21, 14.155], [5.557, 5.25, 9.943], [3.368, 3.404, 8.923], [9.186, 1.633, 1.673], [8.38, 4.493, 13.728], [5.322, 9.575, 3.574], [7.417, 14.307, 4.377], [12.343, 14.03, 8.324]], "Se": [[13.979, 10.341, 3.731], [14.285, 6.8, 5.357], [10.288, 5.929, 13.859], [13.216, 1.416, 7.015], [10.28, 11.365, 11.024], [6.302, 1.13, 6.125], [9.91, 5.126, 7.062], [7.208, 11.215, 8.104], [0.851, 7.662, 1.942], [4.228, 1.546, 4.994], [5.959, 14.308, 2.447], [11.488, 4.194, 2.193], [5.668, 14.303, 12.244], [12.139, 9.958, 6.448], [1.47, 2.707, 4.513], [5.391, 5.79, 3.888], [12.468, 10.475, 14.406], [3.268, 5.503, 14.344], [7.905, 12.09, 4.911], [2.486, 7.951, 8.034], [5.374, 9.095, 5.909], [3.257, 12.743, 3.873], [4.874, 4.752, 7.679], [8.974, 3.338, 8.255], [4.737, 3.221, 10.9], [5.426, 7.532, 2.297], [14.423, 13.45, 9.396], [4.164, 6.926, 10.915], [6.795, 6.292, 13.822], [12.23, 3.094, 4.141], [0.182, 2.865, 10.333], [14.318, 6.386, 12.72], [14.245, 4.328, 13.856], [12.23, 13.394, 2.69], [10.841, 12.79, 6.914], [2.68, 9.128, 13.224], [2.036, 4.722, 3.373], [10.543, 13.946, 13.68], [9.313, 7.767, 3.42], [12.97, 7.258, 1.796], [2.658, 1.926, 14.09], [5.149, 8.693, 9.705], [3.336, 11.353, 7.99], [1.179, 13.039, 4.914], [6.397, 10.069, 0.23], [5.247, 13.783, 9.671], [9.55, 0.352, 7.096], [8.6, 9.604, 14.011], [11.118, 0.318, 10.263], [2.801, 1.281, 7.989], [8.655, 13.943, 0.688], [2.18, 6.176, 5.156], [12.388, 10.534, 10.427], [14.077, 1.913, 3.307], [5.488, 10.157, 11.561], [10.129, 9.867, 2.824], [7.688, 6.248, 10.147], [1.296, 4.565, 9.159], [14.337, 10.311, 7.224], [8.362, 2.97, 11.924], [9.332, 1.319, 4.027], [3.147, 10.452, 3.067], [9.046, 9.381, 11.205], [7.617, 3.391, 1.257], [5.299, 12.502, 7.35], [14.178, 13.802, 13.633], [7.644, 12.96, 12.175], [6.99, 11.054, 2.667], [11.256, 2.339, 0.734], [9.196, 8.302, 5.844], [7.625, 5.252, 4.423], [5.112, 2.05, 2.883], [13.021, 7.177, 8.94], [0.654, 11.909, 12.595], [8.924, 0.126, 9.364], [2.625, 0.747, 12.019], [3.568, 12.453, 0.254], [9.311, 8.879, 8.729]]}}, "run_times": ["melt and quench on a learned NEP in LAMMPS, and an anneal on PET-MAD-S 1.6, 6 runs (100 atoms): 648 to 734 s each on 4 vCPUs (Intel Xeon).", "r²SCAN+rVV10 relaxation in VASP, 6 runs (100 atoms): 418 to 1,949 s each on 16 vCPUs (AMD EPYC, Intel Xeon).", "r²SCAN response to a field in VASP, 4 runs (100 atoms): 1,123 to 1,448 s each on 16 vCPUs (AMD EPYC, Intel Xeon).", "r²SCAN+rVV10 force constants in VASP, 4 runs (100 atoms): 442 to 769 s each on 16 vCPUs (AMD EPYC).", "r²SCAN+rVV10 elastic constants in VASP, 6 runs (100 atoms): 684 to 1,363 s each on 16 vCPUs (AMD EPYC, Intel Xeon).", "HSE06 levels in VASP, 4 runs (100 atoms): 166 to 233 s each on 16 vCPUs (AMD EPYC, Intel Xeon).", "r²SCAN optical spectrum in VASP, 4 runs (100 atoms): 495 to 714 s each on 16 vCPUs (AMD EPYC, Intel Xeon)."]}